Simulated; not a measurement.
{"step": "Si–N + H₂ → Si–H + H–N", "site": "one of the stack's own Si–N bonds", "place": "1.2 Å into the 4H-SiC from interface 2, the C face, (000-1), of 4H-SiC under nitrided SiO₂", "stack": "nitrided SiO₂ on the polar faces of 4H-SiC", "series": ["the reactions of one bond (at Si25–N9, one of the stack's own Si–N bonds) in a stack of nitrided SiO₂ on the polar faces of 4H-SiC, by the reagent"], "model": "The clean cell has 283 atoms and is 11.1 × 11.1 Å in the plane. It repeats 15 Å of 4H-SiC and 12 Å of amorphous SiO₂, with no vacuum. In the plane the 4H-SiC has r²SCAN's lattice constant (a = 3.078 Å). The film is one small, fully bonded network of about 2.3 g/cm³, which stands in for the glass. It has five N atoms near interface 1, but its band edges and permittivity are taken as the pure oxide's. Interface 1 has six Si–O and five Si–N bonds to the film, with one C adatom on three Si. Interface 2 has three C–Si and three C–O bonds to the film, with eight threefold N atoms in place of C. The cell is one of 48 networks that were annealed by switching bonds under a model of springs, with three H atoms on chosen sorts of site. The learned potential PET-MAD relaxed the lowest, and r²SCAN chose among eight for a low energy, a clean gap, a small field in the channel and a usual density. The cell was aged until 47 anneals and pushes with PET-MAD proposed nothing that r²SCAN put 0.01 eV lower. r²SCAN then relaxed its atoms and its period. A real interface has many local structures, and this is only one.", "method": "Plane-wave PAW DFT in our DFT code, with waves that fade out about a cutoff of 510 eV and end at 561, the one k-point (¼, ¼, ¼) and 0.01 eV of Gaussian smearing. A model of springs sketched routes for this step, with its possible partners and the sides from which they meet. PET-MAD and another learned potential followed those, and proposed 2 routes. The meta-GGA r²SCAN took a single point at each one's top, and relaxed the ends of the lowest 1, with all atoms free in a fixed lattice. It ran a climbing-image nudged elastic band of five inner images on 1 of them. The screened hybrid HSE06 then relaxed that route's ends and band again. The values in the double range-separated hybrid HISS are single points on HSE06's structures. The values in r²SCAN+rVV10 and the GGA RPBE are single points on r²SCAN's structures. The periodic images of each stage's fitted dipole are removed by this study's own model of layered dielectrics. Every functional's start, top and end were solved with a search for lower electronic states. This is one step at one site of one model, and another mechanism can be lower. The energies have no vibrations, tunnelling or temperature.", "known_errors": "Against 10 measured activation energies of H₂'s reaction with dangling bonds and of the H's loss, with zero-point terms, HSE06 was 0.35 eV off on average (16% of their size). That missed our marks, but beat predicting no change between like cases. The others' mean misses were: HISS 0.36 eV (17%), r²SCAN 0.39 eV (18%). At the Si and Ge of a channel, its barriers counted from H₂ in the gas were on average 0.33 eV too low (21%), and its energies to free an H atom 0.48 eV too high (18%). Some of the measured barriers count from H₂ dissolved in the oxide, which could move that first error by 0.1 eV (6%) either way. Those are all in Si, SiGe, SiC or SiO₂, and no other material's, passivant's or step's energy was checked. In 162 cases drawn at random, a wider search from another seed found a top over 0.1 eV lower in r²SCAN for 11, by up to 1.05 eV (65% of its barrier). In 124 cases, VASP's r²SCAN barrier on the same structures differed by 0.01 eV on average (0.9%).", "conventions": "The reaction energy is the end's less the start's. Each is this route's own local minimum, with the reactants or the products side by side, and their lowest form can lie well under it. Atoms keep their numbers in the clean stack, but for added ones and the site's own H, which follow those, and z runs across the layers. Each near atom is given in one periodic image, so a bond may cross the cell's edge. An IAO charge is an atom's charge in our DFT code's intrinsic atomic orbitals.", "bonds_in_HSE06": {"broken": ["N9–Si25", "H284–H285"], "formed": ["N9–H285", "Si25–H284"]}, "barrier_eV": {"HSE06": 1.74, "HISS": 1.87, "r²SCAN": 1.8, "r²SCAN+rVV10": 1.81, "RPBE": 1.76}, "reverse_barrier_eV": {"HSE06": 0.77, "HISS": 0.95, "r²SCAN": 0.69, "r²SCAN+rVV10": 0.68, "RPBE": 0.59}, "reaction_energy_eV": {"HSE06": 0.97, "HISS": 0.92, "r²SCAN": 1.11, "r²SCAN+rVV10": 1.14, "RPBE": 1.17}, "eV over the neutral site alone and H₂ in the gas": {"start": {"HSE06": 0.38, "HISS": 0.32, "r²SCAN": 0.3, "r²SCAN+rVV10": 0.18, "RPBE": 0.67}, "top": {"HSE06": 2.12, "HISS": 2.19, "r²SCAN": 2.1, "r²SCAN+rVV10": 2.0, "RPBE": 2.43}, "end": {"HSE06": 1.35, "HISS": 1.24, "r²SCAN": 1.41, "r²SCAN+rVV10": 1.32, "RPBE": 1.84}}, "agreement_of_the_functionals": {"spread_of_the_barrier": "0.13 eV, or 7% of HSE06's barrier", "all_give_the_reaction_energy_one_sign": true}, "paths": {"HSE06": {"distance_along_it_angstrom": [0.0, 0.95, 2.63, 3.42, 4.38, 5.51, 6.64], "uncorrected_energy_eV": [0.0, 0.02, 0.24, 0.33, 0.6, 1.74, 0.97], "lengths_angstrom": {"N9–Si25": [1.82, 1.82, 1.82, 1.82, 1.84, 2.04, 2.55], "N9–H285": [2.83, 3.42, 3.01, 2.6, 2.09, 1.28, 1.02], "Si25–H284": [4.35, 3.7, 3.18, 2.96, 2.43, 1.68, 1.46], "H284–H285": [0.74, 0.74, 0.73, 0.74, 0.74, 1.0, 1.8]}}, "r²SCAN": {"distance_along_it_angstrom": [0.0, 0.98, 2.01, 3.15, 4.52, 5.72, 6.75], "uncorrected_energy_eV": [0.0, 0.02, 0.11, 0.29, 0.62, 1.8, 1.11], "lengths_angstrom": {"N9–Si25": [1.82, 1.82, 1.82, 1.82, 1.84, 2.06, 2.46], "N9–H285": [2.84, 3.53, 3.35, 2.9, 2.14, 1.28, 1.02], "Si25–H284": [4.36, 3.81, 3.42, 3.11, 2.45, 1.67, 1.46], "H284–H285": [0.74, 0.74, 0.74, 0.73, 0.73, 1.0, 1.8]}}}, "hydrogen's_vibrations_in_r²SCAN": {"moving_atoms_with_all_others_held": ["H284", "H285"], "harmonic_modes_per_cm": {"start": [232, 248, 362, 487, 659, 4464], "top": ["1230i", 962, 1172, 1324, 1712, 1909], "end": [712, 978, 1134, 1214, 2234, 3332], "H₂ in the gas": [4437]}, "zero_point_energy_to_add_eV": {"barrier": {"H": 0.039, "D": 0.027}, "top_over_H₂_in_the_gas": {"H": 0.16, "D": 0.12}, "reverse_barrier": {"H": -0.157, "D": -0.111}, "reaction_energy": {"H": 0.195, "D": 0.138}}}, "rates": {"about": "Estimates as (kT/h) exp(−barrier/kT), with any zero-point term above, and with no entropy or tunnelling. They are for atoms that already lie as at that end, so the supply of a reactant isn't in them. A barrier under 0.15 eV has none, nor has a path with no top between its ends, or an end that is held or that lies over a dip. The isotope ratio is from the harmonic partition functions of the modes above. An error of 0.1 eV is a factor of 18 at 125 °C, and of 6 at 400 °C.", "forward at 125 °C": {"log10_per_second": {"HSE06": -9.6, "HISS": -11.2, "r²SCAN": -10.4, "r²SCAN+rVV10": -10.5, "RPBE": -9.9}, "spread_in_decades": 1.6, "rate_over_that_with_D_for_every_moving_H": 1.6}, "forward at 400 °C": {"log10_per_second": {"HSE06": -0.2, "HISS": -1.1, "r²SCAN": -0.6, "r²SCAN+rVV10": -0.7, "RPBE": -0.3}, "spread_in_decades": 0.9, "rate_over_that_with_D_for_every_moving_H": 1.8}, "reverse at 125 °C": {"log10_per_second": {"HSE06": 5.2, "HISS": 2.9, "r²SCAN": 6.2, "r²SCAN+rVV10": 6.3, "RPBE": 7.4}, "spread_in_decades": 4.5, "rate_over_that_with_D_for_every_moving_H": 4.2}, "reverse at 400 °C": {"log10_per_second": {"HSE06": 8.6, "HISS": 7.2, "r²SCAN": 9.2, "r²SCAN+rVV10": 9.2, "RPBE": 9.9}, "spread_in_decades": 2.7, "rate_over_that_with_D_for_every_moving_H": 2.5}}, "electrons_in_HSE06": {"gap of 4H-SiC, eV": 3.13, "start": {"iao_charges": {"H284": 0.01, "H285": -0.01, "N9": -1.03, "Si25": 1.26}}, "top": {"iao_charges": {"H284": -0.17, "H285": 0.25, "N9": -0.99, "Si25": 1.17}}, "end": {"iao_charges": {"H284": -0.14, "H285": 0.32, "N9": -0.98, "Si25": 1.03}}}, "ends_in_HSE06": {"start": [{"atom": "H284", "bonds_angstrom": {"H285": 0.739}}, {"atom": "H285", "bonds_angstrom": {"H284": 0.739}}, {"atom": "N9", "bonds_angstrom": {"Si23": 1.778, "Si22": 1.796, "Si25": 1.821}, "bond_angles_degrees": [113.2, 114.3, 115.7]}, {"atom": "Si25", "bonds_angstrom": {"N14": 1.802, "N9": 1.821, "C40": 1.865, "C13": 1.915}, "bond_angles_degrees": [104.5, 105.8, 107.0, 108.9, 112.9, 116.9]}], "end": [{"atom": "H284", "bonds_angstrom": {"Si25": 1.458}}, {"atom": "H285", "bonds_angstrom": {"N9": 1.016}}, {"atom": "N9", "bonds_angstrom": {"H285": 1.016, "Si22": 1.72, "Si23": 1.741}, "bond_angles_degrees": [108.9, 112.5, 128.4]}, {"atom": "Si25", "bonds_angstrom": {"H284": 1.458, "N14": 1.788, "C13": 1.91, "C40": 1.93}, "bond_angles_degrees": [86.9, 97.6, 103.0, 103.3, 121.7, 146.9]}]}, "near_atoms_in_HSE06_angstrom": {"start": {"H285": [-1.06, -0.28, -1.74], "H284": [-0.75, -0.13, -2.39], "N9": [-0.49, -0.38, 1.02], "Si25": [1.19, 0.15, 1.49], "O222": [1.2, -1.31, -1.44], "Si23": [-1.74, 0.79, 1.48], "O233": [-1.05, 2.28, -0.6], "Si22": [-0.9, -2.09, 1.4], "N14": [1.66, 1.84, 1.06], "C13": [2.55, -1.05, 0.86], "Si217": [2.62, -0.7, -0.96], "C10": [-1.26, 2.53, 0.79], "Si194": [0.51, -2.8, -1.28], "O252": [2.82, 0.86, -1.32], "Si28": [0.46, 3.09, 1.45], "C40": [1.24, 0.1, 3.35], "Si192": [-1.88, 2.32, -1.98], "O267": [-0.96, -2.83, -2.0], "N7": [-3.39, 0.3, 1.03], "O283": [-3.03, 1.2, -2.07], "O230": [-0.78, 2.19, -3.15], "N5": [-2.58, -2.61, 0.98], "C38": [-1.73, 0.84, 3.35], "C37": [-0.87, -2.13, 3.29], "Si56": [-0.03, 1.34, 3.97], "Si18": [3.35, 2.26, 1.52], "Si58": [2.96, 0.57, 3.97], "O227": [-0.58, -0.21, -4.93], "O228": [-3.13, -0.44, -4.05]}, "top, those over 0.1 Å from the start": {"H285": [0.0, 0.0, 0.0], "H284": [0.83, 0.48, -0.27], "N9": [-0.66, -0.43, 1.01], "Si25": [1.24, 0.24, 1.34], "N14": [1.72, 1.97, 1.11], "O283": [-2.93, 1.07, -2.03], "O230": [-0.71, 2.07, -3.11]}, "end, those over 0.1 Å from the start": {"H285": [-0.83, -0.46, -0.09], "H284": [0.72, 0.43, 0.02], "N9": [-0.96, -0.56, 0.92], "Si25": [1.4, 0.33, 1.31], "Si23": [-1.88, 0.79, 1.51], "Si22": [-1.03, -2.21, 1.41], "N14": [1.82, 2.06, 1.12], "C40": [1.22, 0.14, 3.22], "N7": [-3.51, 0.32, 1.04], "O283": [-2.91, 1.06, -2.04], "O230": [-0.7, 2.09, -3.11], "N5": [-2.68, -2.71, 0.98], "Si18": [3.44, 2.38, 1.56]}}, "run_times": ["r²SCAN relaxation in our DFT code (283 atoms): 42 s on 16 vCPUs (AMD EPYC).", "r²SCAN single point with a search for lower states in our DFT code, 4 runs (283 to 285 atoms): 96 to 251 s each on 16 vCPUs (AMD EPYC).", "sketches of the reaction's routes from a model of springs: 5 s on 2 vCPUs (AMD EPYC).", "searches for saddles and their ends with a learned potential, and not DFT (285 atoms): 18 s on one shared H100.", "r²SCAN single point in our DFT code, 2 runs (285 atoms): 37 to 63 s each on 16 vCPUs (AMD EPYC, AMD EPYC 9755).", "r²SCAN relaxation of a reaction's end in our DFT code, 2 runs (285 atoms): 78 to 106 s each on 16 vCPUs (AMD EPYC, Intel Xeon 6975P-C).", "search of the reaction's routes with the learned potential PET-MAD (285 atoms): 939 s on 16 vCPUs (AMD EPYC).", "r²SCAN elastic band in our DFT code (285 atoms): 837 s on 16 vCPUs (Intel Xeon).", "HSE06 relaxation in our DFT code (283 atoms): 272 s on 16 vCPUs (AMD EPYC).", "HSE06 single point with a search for lower states in our DFT code, 4 runs (283 to 285 atoms): 30 to 34 s each on one H100.", "HSE06 relaxation of a reaction's end in our DFT code, 2 runs (285 atoms): 230 to 332 s each on 16 vCPUs (AMD EPYC).", "HSE06 elastic band in our DFT code (285 atoms): 2,242 s on 32 vCPUs (Intel Xeon).", "HISS single point with a search for lower states in our DFT code, 3 runs (285 atoms): 46 to 48 s each on one H100.", "HISS single point with a search for lower states in our DFT code (283 atoms): 56 s on one H200.", "RPBE single point with a search for lower states in our DFT code, 4 runs (283 to 285 atoms): 96 to 116 s each on 16 vCPUs (AMD EPYC, Intel Xeon).", "r²SCAN+rVV10 single point with a search for lower states in our DFT code, 4 runs (283 to 285 atoms): 77 to 126 s each on 16 vCPUs (AMD EPYC).", "r²SCAN displacements of hydrogen in our DFT code, 3 runs (285 atoms): 202 to 610 s each on 16 vCPUs (AMD EPYC, Intel Xeon)."]}